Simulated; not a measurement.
{"material": "amorphous Si₀.₆Ca₀.₄O₁.₆ on GaP", "family": "amorphous insulators on silicon, germanium and other cubic channels", "design": {"channel": "GaP", "host": "Si", "guest": "Ca", "share": 0.4, "nitrogen": 0}, "what": "one periodic stack of amorphous Si₀.₆Ca₀.₄O₁.₆ and GaP(001), with two interfaces", "formula": "Ca20Ga48O92P40Si30", "method": "A stack is periodic, with two abrupt interfaces on GaP(001), and has no native oxide, interlayer, hydrogen or fixed charge. Both of the channel's faces end in Ga. The insulator has just enough extra anions to take the electrons of the faces' cut bonds. The insulator was melted and quenched between the faces by the learned potential PET-MAD, with every mass set to 25 u, under restraints that keep the channel whole, its back bonds free of anions, the anions apart and the film unpolarised. Then r²SCAN relaxed it for up to about eight steps at one k-point, with the channel's inner planes held, and lined up the two sides by the potentials at their atoms. The insulator's edges are medians over 6 cells of the glass alone, which PET-MAD quenched and r²SCAN relaxed. They are from PBE0 with 1/ε∞ of exact exchange, in one snapshot of PET-MAD's zero-point and 300 K vibrations. The channel's edges are HSE06's at r²SCAN's lattice, with the valence edge raised as spin–orbit coupling raises r²SCAN's. The code is our DFT code, but for the channel's lattice and spin–orbit shift and the glass's ε∞, which are VASP's.", "check_against_measurements": {"summary": "This method failed its check, against internal photoemission from one group on 12 channels and photoemission from seven groups on silicon. Between channels, a change in the insulator's conduction edge over the channel's valence edge was 0.68 eV off (root mean square), where 0.5 was allowed and predicting no change gives 0.70. A change of insulator was 0.69 eV off for electrons, against 0.64, and 0.87 for holes, against 0.92. Without silica, both were about twice as far off as predicting no change. Against internal photoemission, the conduction edges of insulators other than silica lay 0.5 eV too low on silicon, on average, and 0.5 eV too high on germanium. Barriers for holes were 0.7 eV too high on average, and Al₂O₃'s and HfO₂'s on silicon 0.9 to 2.3 eV too high. Nine of the alloy channels weren't compared, SiGe among them. The channel's gap, which the barrier for electrons subtracts, is unchecked, as are the density, the permittivity and the bonds.", "properties": {}}, "caveats": ["The potential feels no long-range field, and it sets where the ions near the interface end up, and so the interface's dipole. Melting eight pairs again in r²SCAN moved their mean barriers by up to 0.7 eV, and the standard errors leave that out.", "A stack has a gap if r²SCAN gives it over 0.3 eV at its one k-point. The others are averaged in, and the mean is unsound if they are the majority.", "By our own rule, a cell is partly crystallised if its cations' strongest Bragg peak is over half a perfect crystal's. Glassy ones have 0.15 to 0.4 of it, and some lie between.", "The hybrid's gaps of these glasses can miss those of real films by about 2 eV either way. Silica's is 9.9 eV against a measured 8.9 (Afanas'ev and Stesmans, 2000)."], "this_stack": {"electron_barrier_ev": 1.77, "hole_barrier_ev": 3.877, "r2scan_gap_at_one_k_point_ev": 2.303}, "mean_of_all_stacks": {"electron_barrier_ev": 2.4, "hole_barrier_ev": 3.248, "percent_with_a_gap": 100.0}, "partly_crystallised": false, "strongest_bragg_peak_of_the_cations": 0.135, "mean_atom_of_the_channel_faces": {"bonds_to_insulator_anions": 2.0, "bonds_to_insulator_cations": 0.062, "bonds_along_the_face": 0.0, "share_with_under_four_bonds": 0.0}, "largest_force_left_ev_angstrom": 0.091, "quench_ps": 14.1, "structure_from_learned_potential": {"lattice_angstrom": [[10.9, 0.0, 0.0], [0.0, 10.9, 0.0], [0.0, 0.0, 34.163]], "sites_fractional": [["Ga", 0.9808, 0.9927, 0.4024], ["Ga", 0.2164, 0.1995, 0.3995], ["Ga", 0.0394, 0.4725, 0.4062], ["Ga", 0.2992, 0.8011, 0.391], ["Ga", 0.5081, 0.0093, 0.3905], ["Ga", 0.7199, 0.2294, 0.3966], ["Ga", 0.5124, 0.57, 0.4121], ["Ga", 0.7704, 0.7619, 0.4001], ["P", 0.1297, 0.3559, 0.358], ["P", 0.3718, 0.1289, 0.3567], ["P", 0.1206, 0.876, 0.3611], ["P", 0.3837, 0.6329, 0.3596], ["P", 0.6194, 0.3896, 0.3634], ["P", 0.8708, 0.1249, 0.3604], ["P", 0.637, 0.874, 0.3568], ["P", 0.895, 0.6157, 0.367], ["Ga", 0.9946, 0.2467, 0.3187], ["Ga", 0.2473, 0.9998, 0.3187], ["Ga", 0.0025, 0.7433, 0.3215], ["Ga", 0.252, 0.4983, 0.3205], ["Ga", 0.5043, 0.2619, 0.3206], ["Ga", 0.7529, 0.0027, 0.318], ["Ga", 0.5066, 0.7534, 0.318], ["Ga", 0.7559, 0.4986, 0.3233], ["P", 0.125, 0.125, 0.2792], ["P", 0.375, 0.375, 0.2792], ["P", 0.125, 0.625, 0.2792], ["P", 0.375, 0.875, 0.2792], ["P", 0.625, 0.125, 0.2792], ["P", 0.875, 0.375, 0.2792], ["P", 0.625, 0.625, 0.2792], ["P", 0.875, 0.875, 0.2792], ["Ga", 0.0, 0.0, 0.2393], ["Ga", 0.25, 0.25, 0.2393], ["Ga", 0.0, 0.5, 0.2393], ["Ga", 0.25, 0.75, 0.2393], ["Ga", 0.5, 0.0, 0.2393], ["Ga", 0.75, 0.25, 0.2393], ["Ga", 0.5, 0.5, 0.2393], ["Ga", 0.75, 0.75, 0.2393], ["P", 0.125, 0.375, 0.1994], ["P", 0.375, 0.125, 0.1994], ["P", 0.125, 0.875, 0.1994], ["P", 0.375, 0.625, 0.1994], ["P", 0.625, 0.375, 0.1994], ["P", 0.875, 0.125, 0.1994], ["P", 0.625, 0.875, 0.1994], ["P", 0.875, 0.625, 0.1994], ["Ga", 0.0, 0.25, 0.1595], ["Ga", 0.25, 0.0, 0.1595], ["Ga", 0.0, 0.75, 0.1595], ["Ga", 0.25, 0.5, 0.1595], ["Ga", 0.5, 0.25, 0.1595], ["Ga", 0.75, 0.0, 0.1595], ["Ga", 0.5, 0.75, 0.1595], ["Ga", 0.75, 0.5, 0.1595], ["P", 0.125, 0.125, 0.1196], ["P", 0.375, 0.375, 0.1196], ["P", 0.125, 0.625, 0.1196], ["P", 0.375, 0.875, 0.1196], ["P", 0.625, 0.125, 0.1196], ["P", 0.875, 0.375, 0.1196], ["P", 0.625, 0.625, 0.1196], ["P", 0.875, 0.875, 0.1196], ["Ga", 0.9994, 0.9983, 0.0819], ["Ga", 0.254, 0.2474, 0.0831], ["Ga", 0.0016, 0.4999, 0.0799], ["Ga", 0.253, 0.7445, 0.0769], ["Ga", 0.4977, 0.9973, 0.0811], ["Ga", 0.7482, 0.2561, 0.0782], ["Ga", 0.5031, 0.499, 0.076], ["Ga", 0.7475, 0.7525, 0.0812], ["P", 0.1255, 0.3621, 0.0447], ["P", 0.3818, 0.1313, 0.0437], ["P", 0.1274, 0.8824, 0.0406], ["P", 0.3719, 0.611, 0.0315], ["P", 0.6347, 0.3831, 0.0328], ["P", 0.8643, 0.113, 0.044], ["P", 0.6149, 0.8668, 0.0421], ["P", 0.8751, 0.6327, 0.0412], ["Ga", 0.0122, 0.2145, 0.0096], ["Ga", 0.2395, 0.0344, 0.0052], ["Ga", 0.9684, 0.7891, 0.006], ["Ga", 0.2615, 0.4403, 0.9984], ["Ga", 0.5035, 0.2412, 0.9982], ["Ga", 0.7152, 0.014, 0.0042], ["Ga", 0.5221, 0.7298, 0.997], ["Ga", 0.7644, 0.5227, 0.9936], ["O", 0.4794, 0.3939, 0.7337], ["O", 0.3729, 0.0902, 0.6399], ["O", 0.8609, 0.8882, 0.427], ["O", 0.3691, 0.3299, 0.9739], ["O", 0.3138, 0.4683, 0.4956], ["Si", 0.6796, 0.6588, 0.9184], ["O", 0.6331, 0.235, 0.7958], ["O", 0.0129, 0.3453, 0.908], ["O", 0.8488, 0.1522, 0.8331], ["O", 0.4114, 0.8766, 0.597], ["O", 0.9218, 0.3005, 0.9739], ["Si", 0.0061, 0.3047, 0.5467], ["Si", 0.9994, 0.0874, 0.6074], ["O", 0.2801, 0.4706, 0.6788], ["O", 0.9315, 0.3894, 0.6893], ["Si", 0.9732, 0.8632, 0.5514], ["O", 0.5362, 0.0729, 0.5765], ["Si", 0.9661, 0.0998, 0.806], ["O", 0.8022, 0.4132, 0.6216], ["Si", 0.8877, 0.287, 0.4671], ["O", 0.6206, 0.1294, 0.9794], ["O", 0.7143, 0.4727, 0.8261], ["O", 0.0666, 0.746, 0.8023], ["O", 0.4938, 0.8715, 0.8327], ["Si", 0.0125, 0.6064, 0.8124], ["Si", 0.9876, 0.4128, 0.9491], ["O", 0.1233, 0.0745, 0.4209], ["Ca", 0.1215, 0.0958, 0.4866], ["O", 0.299, 0.5553, 0.7503], ["O", 0.7319, 0.511, 0.5453], ["O", 0.2019, 0.1191, 0.8873], ["O", 0.6821, 0.1595, 0.52], ["Ca", 0.1254, 0.9595, 0.9241], ["Ca", 0.5287, 0.8146, 0.4649], ["O", 0.4438, 0.9803, 0.8984], ["O", 0.4042, 0.8995, 0.419], ["O", 0.9643, 0.9503, 0.815], ["O", 0.0463, 0.8234, 0.8781], ["O", 0.8731, 0.6169, 0.792], ["O", 0.8169, 0.9741, 0.7034], ["Si", 0.3828, 0.5057, 0.8562], ["Ca", 0.8795, 0.1789, 0.7044], ["O", 0.9284, 0.1451, 0.4651], ["O", 0.0364, 0.6134, 0.6478], ["O", 0.8265, 0.8429, 0.5544], ["O", 0.4952, 0.8264, 0.9558], ["O", 0.6689, 0.5495, 0.7545], ["O", 0.6034, 0.1183, 0.4195], ["O", 0.6883, 0.9301, 0.6351], ["Si", 0.8132, 0.9429, 0.657], ["O", 0.2878, 0.3077, 0.6107], ["Si", 0.5898, 0.5382, 0.5538], ["Ca", 0.5545, 0.2626, 0.4646], ["O", 0.8234, 0.8855, 0.9829], ["O", 0.7048, 0.2857, 0.872], ["O", 0.008, 0.9387, 0.5121], ["Ca", 0.8743, 0.1929, 0.9098], ["O", 0.5223, 0.5956, 0.514], ["O", 0.2584, 0.5614, 0.5877], ["Ca", 0.0822, 0.5254, 0.7128], ["O", 0.9533, 0.1974, 0.5777], ["Si", 0.6558, 0.4274, 0.8667], ["Si", 0.5608, 0.0777, 0.5279], ["Si", 0.0697, 0.8577, 0.8344], ["O", 0.199, 0.9343, 0.8312], ["O", 0.5697, 0.633, 0.5897], ["Si", 0.6983, 0.1852, 0.8336], ["Si", 0.2175, 0.0779, 0.8429], ["Ca", 0.4308, 0.2601, 0.7852], ["O", 0.6465, 0.632, 0.966], ["O", 0.0942, 0.5109, 0.7836], ["O", 0.8866, 0.521, 0.9558], ["O", 0.2969, 0.7008, 0.519], ["O", 0.4056, 0.6547, 0.4519], ["Ca", 0.8693, 0.5971, 0.5853], ["Si", 0.5979, 0.4823, 0.7193], ["Si", 0.7286, 0.5858, 0.7965], ["Si", 0.3738, 0.4932, 0.7136], ["O", 0.4463, 0.1498, 0.508], ["O", 0.5072, 0.4221, 0.8634], ["Ca", 0.1387, 0.5635, 0.5308], ["O", 0.9763, 0.3891, 0.4477], ["O", 0.9013, 0.9917, 0.919], ["Si", 0.8771, 0.8596, 0.9374], ["Ca", 0.7304, 0.3099, 0.5664], ["O", 0.3109, 0.9851, 0.9603], ["Ca", 0.1362, 0.4499, 0.6238], ["O", 0.371, 0.0942, 0.8316], ["O", 0.1911, 0.5122, 0.4309], ["O", 0.6139, 0.0726, 0.8514], ["O", 0.4964, 0.5703, 0.6958], ["O", 0.1171, 0.1213, 0.9801], ["Si", 0.3838, 0.8888, 0.9323], ["Ca", 0.2254, 0.3105, 0.9163], ["Si", 0.8158, 0.4519, 0.6662], ["O", 0.2593, 0.2754, 0.4475], ["Si", 0.2617, 0.1659, 0.6174], ["O", 0.7906, 0.757, 0.9164], ["O", 0.4386, 0.4231, 0.4331], ["O", 0.0248, 0.5707, 0.8561], ["O", 0.0053, 0.7901, 0.9529], ["Ca", 0.8136, 0.9892, 0.4918], ["O", 0.0421, 0.7309, 0.5581], ["O", 0.9016, 0.8213, 0.6486], ["O", 0.2791, 0.8007, 0.9159], ["O", 0.5907, 0.9377, 0.5137], ["O", 0.6995, 0.5186, 0.9015], ["O", 0.2939, 0.5, 0.8924], ["Si", 0.384, 0.6084, 0.4965], ["Ca", 0.2476, 0.7629, 0.5809], ["Si", 0.5367, 0.7335, 0.8434], ["O", 0.3171, 0.4325, 0.8191], ["O", 0.0302, 0.958, 0.5868], ["O", 0.2919, 0.0905, 0.5756], ["O", 0.8118, 0.604, 0.6691], ["O", 0.6904, 0.4075, 0.6916], ["O", 0.1343, 0.2642, 0.5283], ["O", 0.1206, 0.14, 0.6311], ["Ca", 0.9192, 0.8747, 0.7503], ["O", 0.6417, 0.6795, 0.4271], ["Ca", 0.424, 0.5012, 0.6199], ["O", 0.9801, 0.7127, 0.7152], ["Si", 0.2327, 0.4515, 0.78], ["O", 0.1294, 0.4631, 0.9607], ["Si", 0.481, 0.0047, 0.854], ["Ca", 0.3421, 0.2947, 0.5439], ["Si", 0.9352, 0.6944, 0.6707], ["Si", 0.2946, 0.4206, 0.448], ["O", 0.5222, 0.4062, 0.5647], ["O", 0.9427, 0.1103, 0.7605], ["Si", 0.4124, 0.0208, 0.5981], ["O", 0.8919, 0.3177, 0.5153], ["O", 0.6521, 0.7016, 0.8143], ["O", 0.7523, 0.3011, 0.4469], ["O", 0.2411, 0.3254, 0.7577], ["Ca", 0.6268, 0.8402, 0.5818], ["O", 0.577, 0.7161, 0.889], ["O", 0.1039, 0.1487, 0.8193], ["O", 0.0151, 0.4373, 0.5681], ["O", 0.4245, 0.6373, 0.8377], ["Ca", 0.1361, 0.6492, 0.9058], ["O", 0.8946, 0.0698, 0.641]]}, "structure_after_r2scan": {"lattice_angstrom": [[10.9, 0.0, 0.0], [0.0, 10.9, 0.0], [0.0, 0.0, 34.163]], "sites_fractional": [["Ga", 0.9871, 0.9855, 0.3987], ["Ga", 0.2087, 0.2043, 0.4026], ["Ga", 0.0278, 0.4788, 0.4024], ["Ga", 0.305, 0.7807, 0.4024], ["Ga", 0.5102, 0.0075, 0.3913], ["Ga", 0.7218, 0.2267, 0.3957], ["Ga", 0.5336, 0.5434, 0.3979], ["Ga", 0.7653, 0.7609, 0.3961], ["P", 0.1249, 0.3537, 0.3578], ["P", 0.369, 0.1302, 0.3598], ["P", 0.1326, 0.866, 0.3639], ["P", 0.3825, 0.6332, 0.3582], ["P", 0.6234, 0.3812, 0.3594], ["P", 0.8731, 0.1242, 0.3596], ["P", 0.6344, 0.8757, 0.3548], ["P", 0.8924, 0.6166, 0.3644], ["Ga", 0.9948, 0.2457, 0.3178], ["Ga", 0.2479, 0.9976, 0.3206], ["Ga", 0.006, 0.7466, 0.3214], ["Ga", 0.2507, 0.4975, 0.3209], ["Ga", 0.4965, 0.2548, 0.3196], ["Ga", 0.7537, 0.0031, 0.3173], ["Ga", 0.5033, 0.7532, 0.3174], ["Ga", 0.7575, 0.502, 0.3208], ["P", 0.125, 0.125, 0.2792], ["P", 0.375, 0.375, 0.2792], ["P", 0.125, 0.625, 0.2792], ["P", 0.375, 0.875, 0.2792], ["P", 0.625, 0.125, 0.2792], ["P", 0.875, 0.375, 0.2792], ["P", 0.625, 0.625, 0.2792], ["P", 0.875, 0.875, 0.2792], ["Ga", 0.0, 0.0, 0.2393], ["Ga", 0.25, 0.25, 0.2393], ["Ga", 0.0, 0.5, 0.2393], ["Ga", 0.25, 0.75, 0.2393], ["Ga", 0.5, 0.0, 0.2393], ["Ga", 0.75, 0.25, 0.2393], ["Ga", 0.5, 0.5, 0.2393], ["Ga", 0.75, 0.75, 0.2393], ["P", 0.125, 0.375, 0.1994], ["P", 0.375, 0.125, 0.1994], ["P", 0.125, 0.875, 0.1994], ["P", 0.375, 0.625, 0.1994], ["P", 0.625, 0.375, 0.1994], ["P", 0.875, 0.125, 0.1994], ["P", 0.625, 0.875, 0.1994], ["P", 0.875, 0.625, 0.1994], ["Ga", 0.0, 0.25, 0.1595], ["Ga", 0.25, 0.0, 0.1595], ["Ga", 0.0, 0.75, 0.1595], ["Ga", 0.25, 0.5, 0.1595], ["Ga", 0.5, 0.25, 0.1595], ["Ga", 0.75, 0.0, 0.1595], ["Ga", 0.5, 0.75, 0.1595], ["Ga", 0.75, 0.5, 0.1595], ["P", 0.125, 0.125, 0.1196], ["P", 0.375, 0.375, 0.1196], ["P", 0.125, 0.625, 0.1196], ["P", 0.375, 0.875, 0.1196], ["P", 0.625, 0.125, 0.1196], ["P", 0.875, 0.375, 0.1196], ["P", 0.625, 0.625, 0.1196], ["P", 0.875, 0.875, 0.1196], ["Ga", 0.9982, 0.9992, 0.0814], ["Ga", 0.2524, 0.2491, 0.0825], ["Ga", 0.0001, 0.5017, 0.0796], ["Ga", 0.2516, 0.7461, 0.0768], ["Ga", 0.4959, 0.9991, 0.0808], ["Ga", 0.7464, 0.2577, 0.0782], ["Ga", 0.5014, 0.5005, 0.0758], ["Ga", 0.7466, 0.7538, 0.0806], ["P", 0.1228, 0.3638, 0.0437], ["P", 0.3796, 0.1327, 0.0423], ["P", 0.1262, 0.8844, 0.0392], ["P", 0.3693, 0.6134, 0.0311], ["P", 0.6331, 0.386, 0.0321], ["P", 0.8623, 0.115, 0.0433], ["P", 0.6129, 0.8692, 0.0411], ["P", 0.8749, 0.6357, 0.0398], ["Ga", 0.0084, 0.218, 0.0082], ["Ga", 0.2345, 0.0386, 0.0035], ["Ga", 0.967, 0.7929, 0.004], ["Ga", 0.2591, 0.4432, 0.9975], ["Ga", 0.5007, 0.2451, 0.997], ["Ga", 0.712, 0.0184, 0.0034], ["Ga", 0.5166, 0.7353, 0.9959], ["Ga", 0.761, 0.5285, 0.9926], ["O", 0.481, 0.405, 0.729], ["O", 0.3346, 0.0897, 0.629], ["O", 0.855, 0.8905, 0.4213], ["O", 0.3658, 0.3343, 0.9722], ["O", 0.274, 0.4995, 0.4906], ["Si", 0.6732, 0.6671, 0.9174], ["O", 0.6264, 0.2458, 0.7943], ["O", 0.0054, 0.3516, 0.9062], ["O", 0.8418, 0.1593, 0.8313], ["O", 0.3622, 0.8691, 0.5921], ["O", 0.9177, 0.3051, 0.9725], ["Si", 0.9676, 0.3101, 0.5445], ["Si", 0.9589, 0.0915, 0.6016], ["O", 0.2844, 0.4734, 0.6729], ["O", 0.9311, 0.3971, 0.6716], ["Si", 0.915, 0.8596, 0.5492], ["O", 0.4981, 0.0522, 0.5676], ["Si", 0.96, 0.1184, 0.8024], ["O", 0.7483, 0.4113, 0.6144], ["Si", 0.8709, 0.307, 0.4643], ["O", 0.6199, 0.1345, 0.9776], ["O", 0.7128, 0.4828, 0.8242], ["O", 0.0593, 0.7588, 0.797], ["O", 0.4896, 0.8825, 0.8308], ["Si", 0.0093, 0.6181, 0.8081], ["Si", 0.9831, 0.4181, 0.9479], ["O", 0.1146, 0.0793, 0.4242], ["Ca", 0.0761, 0.079, 0.49], ["O", 0.2925, 0.5638, 0.7439], ["O", 0.682, 0.5254, 0.5316], ["O", 0.1968, 0.1271, 0.8848], ["O", 0.6474, 0.1681, 0.5148], ["Ca", 0.1185, 0.9698, 0.922], ["Ca", 0.5306, 0.7866, 0.4629], ["O", 0.4402, 0.9881, 0.8969], ["O", 0.418, 0.8968, 0.419], ["O", 0.9613, 0.9652, 0.8067], ["O", 0.0373, 0.8374, 0.8726], ["O", 0.8674, 0.6308, 0.7889], ["O", 0.8184, 0.9782, 0.7038], ["Si", 0.3779, 0.5168, 0.8527], ["Ca", 0.8746, 0.1854, 0.7006], ["O", 0.9086, 0.1642, 0.4623], ["O", 0.0652, 0.644, 0.6469], ["O", 0.776, 0.8226, 0.5607], ["O", 0.4848, 0.8299, 0.9544], ["O", 0.659, 0.5671, 0.7539], ["O", 0.6135, 0.1139, 0.4203], ["O", 0.6719, 0.9161, 0.6403], ["Si", 0.8016, 0.9436, 0.6579], ["O", 0.2557, 0.3085, 0.6003], ["Si", 0.5429, 0.5534, 0.544], ["Ca", 0.5327, 0.2712, 0.4595], ["O", 0.8211, 0.8892, 0.9819], ["O", 0.6985, 0.296, 0.8701], ["O", 0.932, 0.9329, 0.5084], ["Ca", 0.8628, 0.2009, 0.9107], ["O", 0.467, 0.637, 0.5104], ["O", 0.2197, 0.5561, 0.5818], ["Ca", 0.0835, 0.5353, 0.7077], ["O", 0.9076, 0.1997, 0.5725], ["Si", 0.6507, 0.4376, 0.8646], ["Si", 0.5302, 0.0768, 0.5197], ["Si", 0.0627, 0.8729, 0.829], ["O", 0.1933, 0.9466, 0.8264], ["O", 0.539, 0.63, 0.5847], ["Si", 0.6924, 0.1951, 0.8319], ["Si", 0.212, 0.0883, 0.8404], ["Ca", 0.4271, 0.271, 0.7818], ["O", 0.6416, 0.6386, 0.9646], ["O", 0.0902, 0.5244, 0.7784], ["O", 0.8819, 0.5264, 0.9541], ["O", 0.2291, 0.7207, 0.5207], ["O", 0.3386, 0.7034, 0.4517], ["Ca", 0.8078, 0.6115, 0.5762], ["Si", 0.5965, 0.5012, 0.7169], ["Si", 0.7234, 0.598, 0.7956], ["Si", 0.3743, 0.503, 0.7083], ["O", 0.4171, 0.1533, 0.5009], ["O", 0.5023, 0.433, 0.8596], ["Ca", 0.0912, 0.5673, 0.5278], ["O", 0.965, 0.4091, 0.4472], ["O", 0.8946, 0.999, 0.9177], ["Si", 0.8714, 0.8665, 0.9362], ["Ca", 0.6878, 0.3252, 0.5567], ["O", 0.3034, 0.992, 0.9578], ["Ca", 0.1032, 0.4479, 0.6204], ["O", 0.3663, 0.1043, 0.8297], ["O", 0.1838, 0.5276, 0.4207], ["O", 0.608, 0.0831, 0.8498], ["O", 0.4947, 0.5883, 0.694], ["O", 0.1118, 0.1251, 0.9781], ["Si", 0.3767, 0.8958, 0.9302], ["Ca", 0.219, 0.3193, 0.9147], ["Si", 0.8039, 0.4575, 0.6548], ["O", 0.2607, 0.2998, 0.4461], ["Si", 0.2263, 0.1675, 0.6063], ["O", 0.785, 0.7643, 0.9147], ["O", 0.4333, 0.4561, 0.4344], ["O", 0.0249, 0.5812, 0.8514], ["O", 0.0018, 0.7969, 0.9499], ["Ca", 0.7685, 0.0158, 0.4752], ["O", 0.9902, 0.7301, 0.5554], ["O", 0.9044, 0.836, 0.6476], ["O", 0.272, 0.8114, 0.9115], ["O", 0.5716, 0.946, 0.5015], ["O", 0.6927, 0.5276, 0.8996], ["O", 0.2865, 0.5089, 0.8882], ["Si", 0.3233, 0.647, 0.495], ["Ca", 0.1849, 0.754, 0.5871], ["Si", 0.5324, 0.7452, 0.8424], ["O", 0.315, 0.4485, 0.8141], ["O", 0.9835, 0.9622, 0.5804], ["O", 0.2521, 0.0873, 0.5648], ["O", 0.8267, 0.6078, 0.6479], ["O", 0.7003, 0.4385, 0.6904], ["O", 0.093, 0.2643, 0.5251], ["O", 0.0864, 0.1444, 0.6215], ["Ca", 0.8986, 0.8531, 0.7496], ["O", 0.6367, 0.6639, 0.4204], ["Ca", 0.3876, 0.4925, 0.6101], ["O", 0.9488, 0.6965, 0.7107], ["Si", 0.2291, 0.463, 0.7753], ["O", 0.1254, 0.4662, 0.9592], ["Si", 0.4753, 0.0151, 0.8526], ["Ca", 0.3011, 0.3027, 0.5306], ["Si", 0.9385, 0.7011, 0.6635], ["Si", 0.285, 0.4476, 0.4437], ["O", 0.476, 0.419, 0.5506], ["O", 0.9355, 0.1534, 0.7585], ["Si", 0.3676, 0.0125, 0.5881], ["O", 0.8589, 0.3362, 0.512], ["O", 0.6505, 0.7146, 0.814], ["O", 0.7375, 0.3191, 0.4428], ["O", 0.2382, 0.3358, 0.7537], ["Ca", 0.5857, 0.8401, 0.5875], ["O", 0.5708, 0.7254, 0.8878], ["O", 0.0985, 0.1608, 0.8173], ["O", 0.9768, 0.4387, 0.5676], ["O", 0.4211, 0.6491, 0.835], ["Ca", 0.1281, 0.6615, 0.9022], ["O", 0.8642, 0.075, 0.6381]]}, "definitions": "The barrier for holes is the channel's valence edge less the insulator's, and that for electrons is the insulator's conduction edge less the channel's. By our own rule, the glass's valence edge passes over one filled level for every 20 anions, which in oxides usually puts it 0.2 to 0.7 eV under the highest, and with nitrogen can put it further. Its conduction edge passes over up to as many empty levels that are spread over fewer than ten atoms.", "run_times": ["r²SCAN and HSE06 on the channel's crystal in our DFT code (8 atoms): 15 s on 16 vCPUs (AMD EPYC).", "melt, quench and vibrations of the glass with PET-MAD, 6 runs (117 atoms): 1,856 to 2,880 s each on 4 vCPUs (AMD EPYC).", "r²SCAN relaxation of the glass in our DFT code, 6 runs (117 atoms): 149 to 402 s each on 16 vCPUs (AMD EPYC).", "levels of the glass in our DFT code, once with HSE06 and twice with dielectric-dependent PBE0, 6 runs (117 atoms): 276 to 575 s each on 16 vCPUs (AMD EPYC).", "melt and quench of the insulator on the channel with PET-MAD, 10 runs (230 atoms): 533 to 1,181 s each on 16 vCPUs (AMD EPYC, Intel Xeon).", "r²SCAN relaxation of the stack in our DFT code, 10 runs (230 atoms): 179 to 466 s each on 16 vCPUs (Intel Xeon)."]}